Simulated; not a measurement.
{"formula": "ZrTiN2", "space_group": "P4/mmm", "property": "dilute substitutional solute", "of": {"solute": "B", "on_the_site_of": "N"}, "method": {"name": "r²SCAN supercell, relaxed in a fixed cell and corrected for its strain", "program": "dft", "known_error": "In pure non-magnetic metals, plain r²SCAN missed 22 measured heats of solution by 0.13 eV on average and up to 0.5, 32 changes of volume by 0.6 Å³ and up to 3.8, with transition metals' the worst, and 18 bindings with a vacancy by 0.07 eV and up to 0.2, and all three heats at saturation were 0.3 to 0.7 eV too high; no compound was checked."}, "notes": ["One atom of B took the place of one of N in a supercell of 68 atoms that repeats every 9.4 Å, and the atoms were relaxed in the fixed cell. Each of two unlike sites was calculated.", "No site between the atoms was calculated. Each relaxation kept its starting symmetry, so a lower form with less would have been missed. Zero-point motion and the entropy of vibrations are left out.", "An element's sites are numbered in the order in which the structure lists them."], "caution": "The crystal's structure or ground state is in some doubt; see the notes after the results.", "values": {"replaces": "N", "site": ["N", "1b", 0, 0, 0.5], "heat_of_solution_from_its_element_eV": -0.76, "chemical_potential_of_the_replaced_atom_for_that_heat_from_its_element_eV": -2.92, "heat_of_solution_at_saturation_eV": 0.43, "change_of_volume_Å3_per_solute_atom": 3.7}, "structure": {"cell": {"a": 3.141, "c": 4.427}, "sites": [["Zr", "1a", 0, 0, 0], ["Ti", "1d", 0.5, 0.5, 0.5], ["N", "1b", 0, 0, 0.5], ["N", "1c", 0.5, 0.5, 0]], "relaxed_in": "r²SCAN", "starting_structure": "an ordered model of a disordered alloy, made by putting other elements into a structure from the Materials Project or the Crystallography Open Database and relaxing it with the learned potential PET-OMat"}, "ground_state": {"method": "r²SCAN", "program": "dft", "energy_above_hull_meV_per_atom": 87, "magnetic_order": "none"}, "notes_on_the_results": {"notes": ["Its heat of solution on N1 is −0.76 eV, counted from α-rhombohedral B (space group R-3m), so dissolving it gives off heat. That is for the growth of the host that favours the solute most, with a chemical potential, counted from the element at 0 K, of −2.92 eV for N, in equilibrium with solid ZrN from our own calculations and solid Ti₆N₅ from Alexandria. It would be −0.15 eV on N2. At saturation the heat on N1 is 0.43 eV, with chemical potentials, counted from the elements at 0 K, of −1.19 eV for B and −2.92 eV for N, in equilibrium with solid ZrN from our own calculations, solid TiB₂ from the Materials Project and solid Ti₆N₅ from Alexandria. That heat depends on how stable solid ZrN and solid Ti₆N₅ really are, for which only a predicted structure was used. The higher that is, the less dissolves there. The other elements' sites weren't calculated, and may be cheaper. The host lies 87 meV per atom above its competing phases, which set the chemical potentials. Its own atoms' are on average that much higher, and one element's may be several times that, which would shift the heats.", "Relaxing moves the nearest atoms: 2 Zr by 0.05 Å outwards on average; 4 Ti by 0.04 Å inwards on average. By the cell's stress and the host's bulk modulus, each atom of B would swell the crystal by 3.7 Å³, or 34% of a mean atom's volume. For the fixed cell's strain, 0.01 eV has been taken off its energy there. No moment was put on the solute.", "The remaining notes are on the crystal's structure and ground state.", "Another structure of this formula, one from the Materials Project in space group R-3m, lies 27 meV per atom below the crystal."]}, "run_times": {"this_property": ["Choice of a supercell: 3 s on 16 vCPUs (AMD EPYC).", "r²SCAN single point, 7 runs: from 17 s (4 atoms, 3,570 k-points) to 2.8 min (68 atoms, 210 k-points) on 16 vCPUs (AMD EPYC), summing to 8.5 min.", "r²SCAN relaxation in a fixed cell, 4 runs (68 atoms, 3×3×3 k-mesh): from 31 s to 38 s (both of those: 5 steps) on 16 vCPUs (AMD EPYC), summing to 2.3 min.", "Together these used 2.9 vCPU-hours.", "Its runs, timed or not, include those on the perfect crystal, but not any shared ones behind its elements' energies and its competing phases."]}}